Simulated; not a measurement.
{"material": "amorphous Zr₇₃Mo₁₄W₁₃", "family": "amorphous metals", "design": {"base": "Zr", "second": "Mo", "second_percent": 14, "third": "W", "third_percent": 13, "fourth": null, "fourth_percent": 0}, "nominal_atomic_percent": {"Mo": 14.0, "W": 13.0, "Zr": 73.0}, "method": "One cell of this glass, which learned potentials quenched from the melt and DFT then relaxed. One cell's values scatter about the glass's. So fast a quench leaves more disorder than a real glass has, and the composition may really crystallise or unmix. VASP then calculated the cells in r²SCAN at one k-point, without spin. A cell counts as relaxed if no force is over 0.15 eV/Å. For the moduli, our DFT code relaxed the atoms of this cell further, to a tolerance of 0.01 eV/Å, in r²SCAN at one k-point, at VASP's volume and with spin treated as in VASP. No atom moved by more than 0.06 Å. Our DFT code then relaxed the atoms again under each of six strains, at ±1%. A cell gives no moduli if an atom then moves by over 0.15 Å. One k-point is coarse for a metal, so a finer mesh could move the moduli either way. The moduli are Voigt's averages, an upper bound. Neighbours are counted within the mean of their solid-angle shells, and their means are over the atoms. The mean bond length averages each kind of bond's median. The formation energy is from the elements' crystals and molecules, whose runs had their own cutoff and k-meshes, with no correction.", "check_against_measurements": {"summary": "Against measurements on amorphous metals, this method's mean error, and its root-mean-square error in a change, were: density 3% high and 9% (31 cases); Young's modulus 9% low and 17% (58 cases, and 2 with no value). Over amorphous materials of all sorts, they were 1% high and 2% for 50 bond lengths, and 1% high and 13% for 53 coordination numbers. No formation energy or thermal conductivity was compared. Magnetisations were compared almost only for alloys rich in Fe, Co and Ni. The spins start parallel, so a dilute alloy can keep a moment here and really be no ferromagnet, as Co₄₅Y₅₅ did, with 0.12 T. Moduli for which DFT relaxed the atoms under strain, as here, weren't compared with measurements. In those that were, a learned potential proposed how the atoms shift, which relaxes them less fully, and so gives stiffer values. So this record's method is probably further below measured moduli, on average, than that comparison shows.", "properties": {"density": {"bar": "missed, with an error in a change of 9%, against a bar of 5.5% and 80% for predicting no change", "least_change_taken_as_resolved": "10%"}, "Young's modulus": {"bar": "unchecked", "least_change_taken_as_resolved": "22%"}}}, "atoms_in_the_cell": {"Mo": 14, "W": 13, "Zr": 73}, "density_g_per_cm3": 8.135, "youngs_modulus_gpa": 68.057, "mean_coordination": 12.52, "mean_bond_length_angstrom": 3.125, "formation_energy_ev_per_atom": 0.158, "bulk_modulus_gpa": 110.374, "shear_modulus_gpa": 24.354, "failures": [], "structure_from_the_learned_potential": {"cubic_cell_side_angstrom": 12.869, "positions_angstrom": {"Mo": [[1.177, 6.419, 4.631], [5.756, 2.66, 10.99], [3.464, 7.996, 3.769], [9.074, 3.389, 5.294], [5.18, 4.096, 5.755], [11.13, 9.662, 3.228], [12.58, 0.913, 6.383], [1.247, 6.519, 1.768], [4.305, 10.191, 11.917], [11.854, 10.806, 0.965], [11.128, 1.752, 8.976], [0.233, 4.651, 3.075], [7.285, 11.579, 10.59], [11.744, 3.17, 6.957]], "W": [[11.593, 7.067, 2.991], [8.372, 6.145, 9.741], [2.961, 0.517, 1.685], [1.898, 8.539, 5.916], [5.85, 0.622, 9.371], [4.019, 7.791, 11.081], [1.144, 4.446, 10.985], [2.21, 0.669, 6.593], [3.704, 10.836, 1.528], [4.643, 12.603, 6.944], [7.624, 3.48, 0.887], [12.104, 8.09, 5.509], [1.062, 11.57, 2.33]], "Zr": [[11.288, 5.299, 5.296], [12.215, 5.024, 0.271], [4.116, 1.743, 4.412], [6.833, 1.883, 6.4], [10.098, 2.625, 0.711], [0.173, 12.535, 8.98], [9.185, 7.568, 4.442], [3.483, 4.994, 3.286], [5.239, 10.217, 9.282], [8.586, 10.786, 3.959], [6.642, 5.912, 1.548], [10.233, 10.131, 6.227], [7.562, 0.916, 12.409], [9.445, 4.904, 2.737], [7.653, 5.556, 6.289], [5.915, 7.072, 8.647], [6.945, 8.23, 11.561], [8.734, 8.528, 1.656], [8.336, 9.156, 9.083], [2.936, 2.431, 11.342], [4.521, 7.969, 1.062], [1.613, 12.309, 12.307], [1.174, 1.109, 3.869], [5.939, 9.524, 3.265], [2.073, 10.081, 10.284], [4.936, 2.899, 0.914], [11.225, 12.415, 3.736], [1.568, 3.599, 5.633], [9.396, 3.849, 7.942], [12.631, 2.218, 11.408], [3.607, 6.072, 6.378], [4.717, 0.008, 12.184], [1.733, 9.105, 0.251], [4.006, 2.579, 7.733], [9.357, 12.069, 1.385], [3.198, 0.048, 9.459], [6.645, 10.682, 0.545], [12.643, 9.114, 8.148], [5.87, 6.819, 4.337], [3.2, 11.396, 4.345], [6.491, 3.949, 8.764], [10.175, 7.103, 7.529], [9.37, 10.175, 11.934], [8.539, 1.451, 3.404], [5.846, 0.217, 2.195], [1.099, 2.732, 8.666], [12.231, 10.391, 11.16], [2.466, 10.84, 7.448], [4.716, 9.35, 6.183], [3.084, 5.487, 12.742], [10.217, 11.487, 8.954], [6.204, 12.107, 4.874], [11.483, 4.78, 9.971], [0.913, 7.104, 10.855], [1.693, 3.106, 1.291], [6.561, 3.683, 3.628], [2.93, 7.997, 8.517], [7.433, 8.784, 6.279], [3.442, 5.153, 9.584], [8.783, 3.488, 10.984], [10.578, 7.732, 10.475], [12.43, 0.786, 1.231], [0.996, 9.016, 3.176], [7.401, 11.672, 7.54], [0.22, 11.042, 5.534], [0.564, 5.983, 7.631], [11.4, 2.554, 3.944], [9.174, 5.992, 12.613], [9.833, 0.701, 6.368], [8.395, 1.175, 9.199], [10.52, 0.203, 11.433], [6.115, 5.39, 11.498], [11.717, 8.086, 0.451]]}}, "structure_relaxed_by_dft": {"cubic_cell_side_angstrom": 12.849, "positions_angstrom": {"Mo": [[1.229, 6.456, 4.587], [5.826, 2.57, 10.995], [3.324, 7.996, 3.768], [9.103, 3.565, 5.366], [5.109, 4.072, 5.699], [11.041, 9.676, 3.217], [12.575, 0.926, 6.354], [1.199, 6.465, 1.846], [4.216, 10.269, 11.85], [11.685, 10.76, 0.909], [11.088, 1.731, 8.963], [0.146, 4.514, 2.967], [7.334, 11.466, 10.569], [11.751, 3.24, 7.04]], "W": [[11.583, 7.033, 2.967], [8.359, 6.09, 9.726], [3.01, 0.607, 1.734], [1.948, 8.588, 5.926], [5.817, 0.447, 9.424], [3.978, 7.783, 11.182], [1.153, 4.476, 10.858], [2.237, 0.706, 6.589], [3.639, 10.867, 1.466], [4.712, 12.578, 6.927], [7.637, 3.468, 0.89], [12.113, 8.09, 5.491], [1.052, 11.598, 2.249]], "Zr": [[11.437, 5.306, 5.228], [12.202, 5.076, 0.162], [4.153, 1.719, 4.424], [6.856, 1.904, 6.37], [10.184, 2.603, 0.723], [0.153, 12.55, 8.915], [9.136, 7.403, 4.386], [3.437, 4.894, 3.288], [5.221, 10.171, 9.219], [8.551, 10.798, 3.92], [6.627, 5.971, 1.553], [10.24, 10.051, 6.184], [7.573, 0.879, 12.385], [9.506, 4.833, 2.719], [7.543, 5.613, 6.368], [5.883, 7.074, 8.701], [6.864, 8.203, 11.511], [8.681, 8.552, 1.656], [8.293, 9.08, 9.014], [3.027, 2.469, 11.352], [4.469, 8.021, 1.121], [1.643, 12.316, 12.266], [1.193, 1.146, 3.831], [5.9, 9.522, 3.263], [1.979, 10.051, 10.209], [4.927, 2.915, 0.977], [11.255, 12.372, 3.687], [1.573, 3.609, 5.614], [9.324, 3.793, 7.979], [12.671, 2.178, 11.369], [3.596, 6.038, 6.417], [4.696, 0.082, 12.211], [1.684, 9.111, 0.267], [4.029, 2.583, 7.787], [9.268, 12.047, 1.39], [3.115, 0.073, 9.472], [6.571, 10.654, 0.5], [12.585, 9.037, 8.139], [5.775, 6.783, 4.317], [3.222, 11.431, 4.335], [6.488, 3.94, 8.78], [10.21, 6.949, 7.467], [9.331, 10.114, 11.877], [8.524, 1.471, 3.384], [5.835, 0.203, 2.253], [1.156, 2.771, 8.616], [12.26, 10.425, 11.181], [2.517, 10.852, 7.401], [4.758, 9.353, 6.165], [3.057, 5.521, 12.762], [10.204, 11.404, 8.899], [6.243, 12.061, 4.897], [11.438, 4.735, 9.92], [0.882, 7.144, 10.795], [1.684, 3.145, 1.226], [6.647, 3.74, 3.651], [2.99, 7.972, 8.55], [7.438, 8.801, 6.181], [3.447, 5.186, 9.56], [8.805, 3.419, 10.986], [10.501, 7.669, 10.477], [12.431, 0.845, 1.252], [0.921, 9.091, 3.183], [7.493, 11.628, 7.44], [0.207, 11.045, 5.546], [0.652, 5.988, 7.658], [11.357, 2.499, 4.072], [9.097, 5.953, 12.654], [9.84, 0.709, 6.376], [8.344, 1.138, 9.189], [10.502, 0.186, 11.405], [6.117, 5.266, 11.548], [11.654, 8.049, 0.457]]}}, "run_times": ["tight r²SCAN relaxation in our DFT code, 6 runs (100 atoms): 105 to 556 s each on 16 vCPUs (Intel Xeon).", "r²SCAN relaxations in our DFT code at a strain of each sign, 18 runs (100 atoms): 96 to 254 s each on 16 vCPUs (AMD EPYC, Intel Xeon)."]}